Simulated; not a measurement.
{"film": "amorphous InGaZnO₄ of low density (4.75 g/cm³)", "defect": "one added H", "method": "Plane-wave PAW DFT in VASP 6.6.1, with the potentials In_d, Ga_d_GW, Zn, O and H, at 450 eV, in a periodic amorphous cell of about 72 metal atoms, made self-consistent at the one k-point (¼, ¼, ¼). Each run begins with a rough one in PBEsol, which in a charged cell gives a BRMIX warning, as it starts from neutral atoms. Every run is a single point at a structure that r²SCAN relaxed in our DFT code, in a cell that a learned potential had quenched. A defect's structure is a minimum from a search about one site. It needn't be the lowest there, nor its charge the stable one. The cell has one defect for about 100 O, and a uniform background cancels any charge. Its O are matched to the perfect film's by the least movement, which also names any vacant site, and a distance from the defect is from the nearest of that site and its H. The O K edge is the absorption of X-rays by one O's 1s electron, in the dipole approximation, as the mean of three polarisations. The cell is made self-consistent, without spin, with a whole 1s electron or half of one taken from that O and from the cell, in the meta-GGA r²SCAN or LAK. With that density held, the empty levels are found at four special k-points. A line's energy is its level, plus the cost in total energy of the whole hole in the same functional, plus one constant for each method, which puts crystalline ZnO's highest peak at 537.6 eV, the median of seven published spectra, which span 1.1 eV. Lines are Gaussians, 1 eV wide at half height, and there are no vibrations or excitations of a second electron. Everything is for 528 to 548 eV. The edge is where the cross-section first reaches 0.25 Mb, the mean energy is weighted by it, and a peak is a maximum that stands out by 3% of the highest. An initial-state shift is the depth of r²SCAN's 1s level with no hole, less the mean in the perfect cell. For that, the levels of the half of the atoms that lie furthest from the defect are aligned with the perfect cell's. The O is the hydroxyl's, or at a vacancy the one within 4 Å whose level the vacancy changes most, up or down. It's compared with the O at the same site of the perfect film. A film's spectrum would be the mean over all its O. The initial-state shifts aren't corrected for the charged defect's periodic images or background. In, Ga and Zn count as bonded to O within 2.65, 2.35 and 2.5 Å, and to H within 2.45, 2.2 and 2.25, and H to O within 1.3.", "film's_making": "The film is modelled by 8 cubic, periodic and stoichiometric cells of 168 atoms, with no surface and no hydrogen of their own. A learned potential cooled each from a melt, at 10 K/ps from 1,900 to 700 K, in a swollen box that it then released, which left it less dense, with wider voids. r²SCAN relaxed the cells to zero pressure, though a cube keeps a shear stress of about 1 GPa, and aged them: it put a vacancy (neutral, and +2) or a proton at each O, or a hydride beside each metal atom, relaxed, undid that and relaxed again, and kept any form that was over 0.04 eV lower with no O–O or metal–metal bond. A wider search can still find lower ones. A sputtered or ALD film isn't made so, and its structure may differ.", "known_errors": "At three sites in r²SCAN with a whole hole, a 3×3×3 mesh in place of the four k-points changed the cross-section by 1% on average, and moved the edge and peaks by at most 0.1 eV, though a faint peak can come or go. No larger cell was tried, and no second code has repeated a spectrum.", "lab_check": "Six measured peaks of crystalline β-Ga₂O₃, In₂O₃ and Mg(OH)₂ were compared with our nearest ones. On the scale that we had fixed beforehand, from the highest peaks of ZnO and MgO, r²SCAN's with a whole hole were 1.0 eV off on average, or 30% of the peaks' spacing, which misses our bar of 15%. That matched different peaks of MgO, so after seeing the spectra we set the scale here on ZnO alone. On it the miss is 0.5 eV (15%) with a whole hole in either functional, which is no fresh test. Half a hole does as well on the oxides, but gives no separate first peak in the hydroxide. The heights weren't checked, and we found no measured spectrum of a film like these or of a defect.", "series": "O K edges: added H atoms in amorphous InGaZnO₄ of low density (4.75 g/cm³)", "cell": {"name": "cell 8, site 141", "atoms_with_no_defect": "In24 Ga24 Zn24 O96", "side_Å": 13.98, "film's_density_g/cm³": 4.75}, "charge": "+1", "hydrogen_is": "a hydroxyl", "atoms_within_4_Å_of_the_defect_or_described_below,_by_their_numbers_in_this_cell,_xyz_in_Å": "H 168: 0.00 0.00 0.00; O 79: 0.65 -0.29 0.66; O 141: 0.09 2.25 -0.63; In 3: 2.09 1.43 -0.03; In 20: 1.08 -2.36 0.09; In 2: 0.03 0.82 2.52; O 111: -1.66 1.44 1.54; O 92: -0.28 -2.30 -1.46; Zn 63: -2.68 -0.11 1.07; O 127: 2.44 0.11 -1.62; O 105: -0.08 0.19 -3.20; Ga 35: -1.16 2.95 0.52; O 115: -2.28 -2.07 1.09; O 107: 1.59 2.14 1.91; Zn 51: -2.14 -2.46 -0.84; In 0: -0.53 2.26 -2.66; O 91: -0.34 -1.06 3.39; Ga 36: 0.03 -1.64 -3.18; O 153: -3.38 -0.77 -0.96; Ga 40: 1.77 0.59 -3.29; O 104: 3.11 -2.18 0.33; O 77: 0.21 -3.60 1.44", "O": "atom 79", "is": "a hydroxyl's O", "neighbours_(and_how_many_O_each_metal_has)": "In at 2.20 Å (4 O), In at 2.25 Å (5 O), In at 2.34 Å (6 O); H at 0.972 Å", "from_the_defect_Å": 0.97, "in_the_perfect_film": "In at 2.05 Å (4 O), In at 2.08 Å (5 O), In at 2.12 Å (6 O)", "moved_from_there_Å": 0.46, "initial-state_shift_in_r²SCAN_eV": 1.51, "of_which_the_change_from_the_perfect_film_eV": 1.81, "absorption_in_the_perfect_film": {"cross-section_in_Mb_at_every_0.5_eV_from_528_eV": {"r²SCAN, whole hole": "0.00 0.00 0.00 0.00 0.01 0.03 0.17 0.45 0.53 0.55 0.69 0.79 0.76 0.72 0.74 0.82 0.87 0.85 0.80 0.70 0.60 0.54 0.50 0.46 0.45 0.47 0.45 0.41 0.42 0.47 0.44 0.37 0.31 0.30 0.29 0.29 0.29 0.30 0.32 0.35 0.39", "r²SCAN, half a hole": "0.00 0.00 0.00 0.00 0.02 0.10 0.28 0.41 0.44 0.52 0.70 0.80 0.78 0.76 0.80 0.88 0.97 1.04 0.98 0.89 0.81 0.75 0.67 0.61 0.61 0.58 0.52 0.51 0.58 0.61 0.52 0.42 0.38 0.36 0.33 0.32 0.32 0.34 0.36 0.39 0.42", "LAK, whole hole": "0.00 0.00 0.00 0.00 0.01 0.04 0.20 0.44 0.48 0.52 0.68 0.81 0.80 0.78 0.81 0.81 0.81 0.80 0.74 0.63 0.57 0.52 0.48 0.44 0.43 0.46 0.44 0.40 0.42 0.47 0.44 0.36 0.31 0.30 0.29 0.29 0.29 0.30 0.31 0.34 0.38"}, "peaks_in_eV_(and_Mb)": {"r²SCAN, whole hole": "533.6 (0.79), 536.0 (0.87), 540.6 (0.47), 542.6 (0.47)", "r²SCAN, half a hole": "533.5 (0.80), 536.5 (1.04), 542.4 (0.61)", "LAK, whole hole": "533.6 (0.82), 535.9 (0.82), 540.6 (0.46), 542.6 (0.47)"}, "edge_eV": {"r²SCAN, whole hole": 531.15, "r²SCAN, half a hole": 530.93, "LAK, whole hole": 531.09}, "mean_energy_eV": {"r²SCAN, whole hole": 538.22, "r²SCAN, half a hole": 538.41, "LAK, whole hole": 538.19}}, "absorption_with_the_defect": {"cross-section_in_Mb_at_every_0.5_eV_from_528_eV": {"r²SCAN, whole hole": "0.00 0.00 0.00 0.00 0.00 0.00 0.00 0.00 0.00 0.02 0.09 0.32 0.66 0.94 1.38 1.43 1.12 0.90 0.86 0.89 0.95 0.95 0.85 0.72 0.63 0.63 0.61 0.54 0.52 0.51 0.46 0.40 0.38 0.37 0.34 0.33 0.32 0.32 0.30 0.32 0.36", "r²SCAN, half a hole": "0.00 0.00 0.00 0.00 0.00 0.00 0.00 0.00 0.00 0.02 0.13 0.31 0.37 0.44 0.72 1.02 1.04 0.99 0.99 1.04 1.13 1.17 1.10 0.97 0.92 0.93 0.83 0.75 0.74 0.70 0.60 0.53 0.51 0.47 0.43 0.41 0.39 0.35 0.34 0.38 0.42", "LAK, whole hole": "0.00 0.00 0.00 0.00 0.00 0.00 0.00 0.00 0.01 0.03 0.10 0.32 0.71 1.04 1.36 1.35 1.12 0.91 0.85 0.86 0.89 0.88 0.78 0.70 0.62 0.63 0.61 0.54 0.51 0.49 0.46 0.40 0.37 0.37 0.34 0.32 0.32 0.31 0.30 0.32 0.36"}, "peaks_in_eV_(and_Mb)": {"r²SCAN, whole hole": "535.3 (1.48), 538.2 (0.97)", "r²SCAN, half a hole": "535.8 (1.06), 538.4 (1.17)", "LAK, whole hole": "535.2 (1.40), 538.2 (0.90)"}, "edge_eV": {"r²SCAN, whole hole": 533.39, "r²SCAN, half a hole": 533.33, "LAK, whole hole": 533.39}, "mean_energy_eV": {"r²SCAN, whole hole": 539.02, "r²SCAN, half a hole": 539.76, "LAK, whole hole": 538.99}}, "change_from_the_perfect_film_eV": {"edge": {"r²SCAN, whole hole": 2.24, "r²SCAN, half a hole": 2.4, "LAK, whole hole": 2.3}, "mean energy": {"r²SCAN, whole hole": 0.8, "r²SCAN, half a hole": 1.35, "LAK, whole hole": 0.8}}, "run_times": ["r²SCAN ground state, with core levels and field gradients, in VASP, 2 runs (168 to 169 atoms): 868 to 1,124 s each on 16 vCPUs (AMD EPYC).", "r²SCAN single point with a core hole, and its absorption at that density, in VASP, 2 runs (168 to 169 atoms): 2,844 to 3,818 s each on 16 vCPUs (AMD EPYC).", "r²SCAN single point with half a core hole, and its absorption at that density, in VASP, 2 runs (168 to 169 atoms): 2,214 to 4,010 s each on 16 vCPUs (AMD EPYC, Intel Xeon).", "LAK single point with a core hole, and its absorption at that density, in VASP, 2 runs (168 to 169 atoms): 4,064 to 4,088 s each on 16 vCPUs (AMD EPYC, Intel Xeon).", "LAK ground state, with core levels and field gradients, in VASP, 2 runs (168 to 169 atoms): 1,345 to 1,357 s each on 16 vCPUs (AMD EPYC, Intel Xeon)."]}